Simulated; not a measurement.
{"series": "the vacancy at site 121 in a stack of orthorhombic Hf₀.₅Zr₀.₅O₂(100) on amorphous SiO₂, and in stacks of the same bonding, by the share of Zr among Hf and Zr", "what_changes": "the share of Zr among Hf and Zr", "about": "These values are gathered from the members' own records, and the series may have further members that aren't given here. A pair of members is compared in the methods that have both. The methods disagree on it if two put it in opposite orders, each by more than any stated margin, and it's otherwise too close to tell if one is within that margin. Signs are counted likewise. A percentage is null where the mean size is within the margin. Agreement between methods doesn't show that they're right.", "quantities": [{"quantity": "the level +2/+1, in eV over the valence edge that each member names", "methods_and_checks": ["Plane-wave PAW DFT, with waves that fade out about a cutoff of 510 eV and end at 561, the one k-point (¼, ¼, ¼) and 0.01 eV of Gaussian smearing. The meta-GGA r²SCAN and the screened hybrid HSE06 each relaxed all the atoms, at a fixed lattice. Each cell is a periodic stack of 200 to 350 atoms or so, and a charge's images are corrected for in a model of layered dielectrics. Each charge has the lowest form that a search found near that site with the charge kept at the defect. Where a level lies outside the stack's gap, one of its charges is only metastable, and may lie several eV over a form that gives its carrier to the bands. A layer's band edges are calculated apart, in the same functional on a k-mesh, and lined up by the potential at its inner atoms. They are the bulk material's, and lack a thin layer's confinement, though a monolayer's are those of the lone sheet. A crystal's have r²SCAN's shift from spin–orbit coupling, which nothing else has, and a glass's lie in the tails of its bands. Against 10 measured levels of dangling bonds at Si and SiC under SiO₂, HSE06 was 0.58 eV off on average (28% of the gap). That failed our check, as it did no better between like cases than predicting no change. On Si its +1/0 levels were on average 0.31 eV too low (28%), and its 0/−1 levels 0.13 eV too high (12%). On SiC those of a C adatom over a second-layer C, which may not be the measured centre, were 2.01 eV too high (62%). Against 46 measured levels of main-group defects in bulk crystals, placed in the middle of such stacks' channels, HSE06 gave a value for 43, and was 0.13 eV off on average (7% of the gap). That missed our marks, but beat predicting no change between like cases. Against 24 measured levels of transition metals placed likewise, HSE06 was 0.18 eV off on average (13% of the gap). That passed our check. Against 9 measured levels in insulators, which are less surely assigned, HSE06 gave a value for 7, and was 0.54 eV off on average (8% of the insulator's calculated gap), mostly too low. That missed our marks, but beat predicting no change between like cases. Against 36 measured valence offsets at insulators, HSE06 was 0.73 eV off on average (36% of their size), mostly too low. That missed our marks, but beat predicting no change between like cases. HSE06's isotropic hyperfine couplings were a median of 22% from 9 measured ones. That missed our marks, but beat predicting no change between like cases."], "members": [{"member": "0%: a vacancy of O, 1.8 Å into the orthorhombic HfO₂ from interface 1, orthorhombic HfO₂(100) under amorphous SiO₂ (at O121, which was bonded to three Hf), from the valence edge of orthorhombic HfO₂", "note": "In HSE06 these two charges are never the lowest together. In HSE06's charge +2 every held start rebonded, so that the defect left the site at which it was made, or spread into the glass. A level to a charge that stayed includes that rearrangement, which needn't be undone when the carrier returns.", "HSE06": 5.98, "HISS": 6.79, "TASK": 5.52, "r²SCAN": 5.18}, {"member": "50%: a vacancy of O, 1.8 Å into the orthorhombic Hf₀.₅Zr₀.₅O₂ from interface 1, orthorhombic Hf₀.₅Zr₀.₅O₂(100) under amorphous SiO₂ (at O121, which was bonded to two Hf and one Zr), from the valence edge of orthorhombic Hf₀.₅Zr₀.₅O₂", "note": "In HSE06 these two charges are never the lowest together. In HSE06's charge +2 every held start rebonded, so that the defect left the site at which it was made, or spread into the glass. A level to a charge that stayed includes that rearrangement, which needn't be undone when the carrier returns.", "HSE06": 5.91, "HISS": 6.71, "TASK": 5.52, "r²SCAN": 5.08}], "agreement": {"margin": 0.05, "HISS against HSE06": {"on_each_member's_sign": {"agree": 2, "disagree": 0}, "on_each_pair's_order": {"agree": 1, "disagree": 0}, "mean_difference": 0.805, "mean_absolute_difference_as_percent_of_the_mean_size": 13.5, "mean_absolute_difference_in_changes_between_members_as_percent_of_their_mean_size": 14.3}, "TASK against HSE06": {"on_each_member's_sign": {"agree": 2, "disagree": 0}, "on_each_pair's_order": {"agree": 0, "disagree": 0, "too_close_to_tell": 1}, "mean_difference": -0.425, "mean_absolute_difference_as_percent_of_the_mean_size": 7.1, "mean_absolute_difference_in_changes_between_members_as_percent_of_their_mean_size": 100.0}, "r²SCAN against HSE06": {"on_each_member's_sign": {"agree": 2, "disagree": 0}, "on_each_pair's_order": {"agree": 1, "disagree": 0}, "mean_difference": -0.815, "mean_absolute_difference_as_percent_of_the_mean_size": 13.7, "mean_absolute_difference_in_changes_between_members_as_percent_of_their_mean_size": 42.9}}}, {"quantity": "the level +2/0, in eV over the valence edge that each member names", "methods_and_checks": ["Plane-wave PAW DFT, with waves that fade out about a cutoff of 510 eV and end at 561, the one k-point (¼, ¼, ¼) and 0.01 eV of Gaussian smearing. The meta-GGA r²SCAN and the screened hybrid HSE06 each relaxed all the atoms, at a fixed lattice. Each cell is a periodic stack of 200 to 350 atoms or so, and a charge's images are corrected for in a model of layered dielectrics. Each charge has the lowest form that a search found near that site with the charge kept at the defect. Where a level lies outside the stack's gap, one of its charges is only metastable, and may lie several eV over a form that gives its carrier to the bands. A layer's band edges are calculated apart, in the same functional on a k-mesh, and lined up by the potential at its inner atoms. They are the bulk material's, and lack a thin layer's confinement, though a monolayer's are those of the lone sheet. A crystal's have r²SCAN's shift from spin–orbit coupling, which nothing else has, and a glass's lie in the tails of its bands. Against 10 measured levels of dangling bonds at Si and SiC under SiO₂, HSE06 was 0.58 eV off on average (28% of the gap). That failed our check, as it did no better between like cases than predicting no change. On Si its +1/0 levels were on average 0.31 eV too low (28%), and its 0/−1 levels 0.13 eV too high (12%). On SiC those of a C adatom over a second-layer C, which may not be the measured centre, were 2.01 eV too high (62%). Against 46 measured levels of main-group defects in bulk crystals, placed in the middle of such stacks' channels, HSE06 gave a value for 43, and was 0.13 eV off on average (7% of the gap). That missed our marks, but beat predicting no change between like cases. Against 24 measured levels of transition metals placed likewise, HSE06 was 0.18 eV off on average (13% of the gap). That passed our check. Against 9 measured levels in insulators, which are less surely assigned, HSE06 gave a value for 7, and was 0.54 eV off on average (8% of the insulator's calculated gap), mostly too low. That missed our marks, but beat predicting no change between like cases. Against 36 measured valence offsets at insulators, HSE06 was 0.73 eV off on average (36% of their size), mostly too low. That missed our marks, but beat predicting no change between like cases. HSE06's isotropic hyperfine couplings were a median of 22% from 9 measured ones. That missed our marks, but beat predicting no change between like cases."], "members": [{"member": "0%: a vacancy of O, 1.8 Å into the orthorhombic HfO₂ from interface 1, orthorhombic HfO₂(100) under amorphous SiO₂ (at O121, which was bonded to three Hf), from the valence edge of orthorhombic HfO₂", "note": "In HSE06's charge +2 every held start rebonded, so that the defect left the site at which it was made, or spread into the glass. A level to a charge that stayed includes that rearrangement, which needn't be undone when the carrier returns.", "HSE06": 4.97, "HISS": 5.72, "TASK": 4.58, "r²SCAN": 4.2}, {"member": "50%: a vacancy of O, 1.8 Å into the orthorhombic Hf₀.₅Zr₀.₅O₂ from interface 1, orthorhombic Hf₀.₅Zr₀.₅O₂(100) under amorphous SiO₂ (at O121, which was bonded to two Hf and one Zr), from the valence edge of orthorhombic Hf₀.₅Zr₀.₅O₂", "note": "In HSE06's charge +2 every held start rebonded, so that the defect left the site at which it was made, or spread into the glass. A level to a charge that stayed includes that rearrangement, which needn't be undone when the carrier returns.", "HSE06": 4.95, "HISS": 5.69, "TASK": 4.54, "r²SCAN": 4.2}], "agreement": {"margin": 0.05, "HISS against HSE06": {"on_each_member's_sign": {"agree": 2, "disagree": 0}, "on_each_pair's_order": {"agree": 0, "disagree": 0, "too_close_to_tell": 1}, "mean_difference": 0.745, "mean_absolute_difference_as_percent_of_the_mean_size": 15.0, "mean_absolute_difference_in_changes_between_members_as_percent_of_their_mean_size": null}, "TASK against HSE06": {"on_each_member's_sign": {"agree": 2, "disagree": 0}, "on_each_pair's_order": {"agree": 0, "disagree": 0, "too_close_to_tell": 1}, "mean_difference": -0.4, "mean_absolute_difference_as_percent_of_the_mean_size": 8.1, "mean_absolute_difference_in_changes_between_members_as_percent_of_their_mean_size": null}, "r²SCAN against HSE06": {"on_each_member's_sign": {"agree": 2, "disagree": 0}, "on_each_pair's_order": {"agree": 0, "disagree": 0, "too_close_to_tell": 1}, "mean_difference": -0.76, "mean_absolute_difference_as_percent_of_the_mean_size": 15.3, "mean_absolute_difference_in_changes_between_members_as_percent_of_their_mean_size": null}}}, {"quantity": "the level +1/0, in eV over the valence edge that each member names", "methods_and_checks": ["Plane-wave PAW DFT, with waves that fade out about a cutoff of 510 eV and end at 561, the one k-point (¼, ¼, ¼) and 0.01 eV of Gaussian smearing. The meta-GGA r²SCAN and the screened hybrid HSE06 each relaxed all the atoms, at a fixed lattice. Each cell is a periodic stack of 200 to 350 atoms or so, and a charge's images are corrected for in a model of layered dielectrics. Each charge has the lowest form that a search found near that site with the charge kept at the defect. Where a level lies outside the stack's gap, one of its charges is only metastable, and may lie several eV over a form that gives its carrier to the bands. A layer's band edges are calculated apart, in the same functional on a k-mesh, and lined up by the potential at its inner atoms. They are the bulk material's, and lack a thin layer's confinement, though a monolayer's are those of the lone sheet. A crystal's have r²SCAN's shift from spin–orbit coupling, which nothing else has, and a glass's lie in the tails of its bands. Against 10 measured levels of dangling bonds at Si and SiC under SiO₂, HSE06 was 0.58 eV off on average (28% of the gap). That failed our check, as it did no better between like cases than predicting no change. On Si its +1/0 levels were on average 0.31 eV too low (28%), and its 0/−1 levels 0.13 eV too high (12%). On SiC those of a C adatom over a second-layer C, which may not be the measured centre, were 2.01 eV too high (62%). Against 46 measured levels of main-group defects in bulk crystals, placed in the middle of such stacks' channels, HSE06 gave a value for 43, and was 0.13 eV off on average (7% of the gap). That missed our marks, but beat predicting no change between like cases. Against 24 measured levels of transition metals placed likewise, HSE06 was 0.18 eV off on average (13% of the gap). That passed our check. Against 9 measured levels in insulators, which are less surely assigned, HSE06 gave a value for 7, and was 0.54 eV off on average (8% of the insulator's calculated gap), mostly too low. That missed our marks, but beat predicting no change between like cases. Against 36 measured valence offsets at insulators, HSE06 was 0.73 eV off on average (36% of their size), mostly too low. That missed our marks, but beat predicting no change between like cases. HSE06's isotropic hyperfine couplings were a median of 22% from 9 measured ones. That missed our marks, but beat predicting no change between like cases."], "members": [{"member": "0%: a vacancy of O, 1.8 Å into the orthorhombic HfO₂ from interface 1, orthorhombic HfO₂(100) under amorphous SiO₂ (at O121, which was bonded to three Hf), from the valence edge of orthorhombic HfO₂", "note": "In HSE06 these two charges are never the lowest together. In HSE06's charge +2 every held start rebonded, so that the defect left the site at which it was made, or spread into the glass. A level to a charge that stayed includes that rearrangement, which needn't be undone when the carrier returns.", "HSE06": 3.97, "HISS": 4.64, "TASK": 3.65, "r²SCAN": 3.23}, {"member": "50%: a vacancy of O, 1.8 Å into the orthorhombic Hf₀.₅Zr₀.₅O₂ from interface 1, orthorhombic Hf₀.₅Zr₀.₅O₂(100) under amorphous SiO₂ (at O121, which was bonded to two Hf and one Zr), from the valence edge of orthorhombic Hf₀.₅Zr₀.₅O₂", "note": "In HSE06 these two charges are never the lowest together. In HSE06's charge +2 every held start rebonded, so that the defect left the site at which it was made, or spread into the glass. A level to a charge that stayed includes that rearrangement, which needn't be undone when the carrier returns.", "HSE06": 3.99, "HISS": 4.67, "TASK": 3.56, "r²SCAN": 3.32}], "agreement": {"margin": 0.05, "HISS against HSE06": {"on_each_member's_sign": {"agree": 2, "disagree": 0}, "on_each_pair's_order": {"agree": 0, "disagree": 0, "too_close_to_tell": 1}, "mean_difference": 0.675, "mean_absolute_difference_as_percent_of_the_mean_size": 17.0, "mean_absolute_difference_in_changes_between_members_as_percent_of_their_mean_size": null}, "TASK against HSE06": {"on_each_member's_sign": {"agree": 2, "disagree": 0}, "on_each_pair's_order": {"agree": 0, "disagree": 0, "too_close_to_tell": 1}, "mean_difference": -0.375, "mean_absolute_difference_as_percent_of_the_mean_size": 9.4, "mean_absolute_difference_in_changes_between_members_as_percent_of_their_mean_size": null}, "r²SCAN against HSE06": {"on_each_member's_sign": {"agree": 2, "disagree": 0}, "on_each_pair's_order": {"agree": 0, "disagree": 0, "too_close_to_tell": 1}, "mean_difference": -0.705, "mean_absolute_difference_as_percent_of_the_mean_size": 17.7, "mean_absolute_difference_in_changes_between_members_as_percent_of_their_mean_size": null}}}, {"quantity": "the level 0/−1, in eV over the valence edge that each member names", "methods_and_checks": ["Plane-wave PAW DFT, with waves that fade out about a cutoff of 510 eV and end at 561, the one k-point (¼, ¼, ¼) and 0.01 eV of Gaussian smearing. The meta-GGA r²SCAN and the screened hybrid HSE06 each relaxed all the atoms, at a fixed lattice. Each cell is a periodic stack of 200 to 350 atoms or so, and a charge's images are corrected for in a model of layered dielectrics. Each charge has the lowest form that a search found near that site with the charge kept at the defect. Where a level lies outside the stack's gap, one of its charges is only metastable, and may lie several eV over a form that gives its carrier to the bands. A layer's band edges are calculated apart, in the same functional on a k-mesh, and lined up by the potential at its inner atoms. They are the bulk material's, and lack a thin layer's confinement, though a monolayer's are those of the lone sheet. A crystal's have r²SCAN's shift from spin–orbit coupling, which nothing else has, and a glass's lie in the tails of its bands. Against 10 measured levels of dangling bonds at Si and SiC under SiO₂, HSE06 was 0.58 eV off on average (28% of the gap). That failed our check, as it did no better between like cases than predicting no change. On Si its +1/0 levels were on average 0.31 eV too low (28%), and its 0/−1 levels 0.13 eV too high (12%). On SiC those of a C adatom over a second-layer C, which may not be the measured centre, were 2.01 eV too high (62%). Against 46 measured levels of main-group defects in bulk crystals, placed in the middle of such stacks' channels, HSE06 gave a value for 43, and was 0.13 eV off on average (7% of the gap). That missed our marks, but beat predicting no change between like cases. Against 24 measured levels of transition metals placed likewise, HSE06 was 0.18 eV off on average (13% of the gap). That passed our check. Against 9 measured levels in insulators, which are less surely assigned, HSE06 gave a value for 7, and was 0.54 eV off on average (8% of the insulator's calculated gap), mostly too low. That missed our marks, but beat predicting no change between like cases. Against 36 measured valence offsets at insulators, HSE06 was 0.73 eV off on average (36% of their size), mostly too low. That missed our marks, but beat predicting no change between like cases. HSE06's isotropic hyperfine couplings were a median of 22% from 9 measured ones. That missed our marks, but beat predicting no change between like cases."], "members": [{"member": "0%: a vacancy of O, 1.8 Å into the orthorhombic HfO₂ from interface 1, orthorhombic HfO₂(100) under amorphous SiO₂ (at O121, which was bonded to three Hf), from the valence edge of orthorhombic HfO₂", "note": "In HSE06 these two charges are never the lowest together. In HSE06's charge +2 every held start rebonded, so that the defect left the site at which it was made, or spread into the glass. A level to a charge that stayed includes that rearrangement, which needn't be undone when the carrier returns.", "HSE06": 5.2, "HISS": 6.03, "TASK": 4.68, "r²SCAN": 4.27}, {"member": "50%: a vacancy of O, 1.8 Å into the orthorhombic Hf₀.₅Zr₀.₅O₂ from interface 1, orthorhombic Hf₀.₅Zr₀.₅O₂(100) under amorphous SiO₂ (at O121, which was bonded to two Hf and one Zr), from the valence edge of orthorhombic Hf₀.₅Zr₀.₅O₂", "note": "In HSE06 these two charges are never the lowest together. In HSE06's charge +2 every held start rebonded, so that the defect left the site at which it was made, or spread into the glass. A level to a charge that stayed includes that rearrangement, which needn't be undone when the carrier returns.", "HSE06": 5.26, "HISS": 5.96, "TASK": 4.94, "r²SCAN": 4.43}], "agreement": {"margin": 0.05, "HISS against HSE06": {"on_each_member's_sign": {"agree": 2, "disagree": 0}, "on_each_pair's_order": {"agree": 0, "disagree": 1}, "mean_difference": 0.765, "mean_absolute_difference_as_percent_of_the_mean_size": 14.6, "mean_absolute_difference_in_changes_between_members_as_percent_of_their_mean_size": 216.7}, "TASK against HSE06": {"on_each_member's_sign": {"agree": 2, "disagree": 0}, "on_each_pair's_order": {"agree": 1, "disagree": 0}, "mean_difference": -0.42, "mean_absolute_difference_as_percent_of_the_mean_size": 8.0, "mean_absolute_difference_in_changes_between_members_as_percent_of_their_mean_size": 333.3}, "r²SCAN against HSE06": {"on_each_member's_sign": {"agree": 2, "disagree": 0}, "on_each_pair's_order": {"agree": 1, "disagree": 0}, "mean_difference": -0.88, "mean_absolute_difference_as_percent_of_the_mean_size": 16.8, "mean_absolute_difference_in_changes_between_members_as_percent_of_their_mean_size": 166.7}}}, {"quantity": "the level 0/−2, in eV over the valence edge that each member names", "methods_and_checks": ["Plane-wave PAW DFT, with waves that fade out about a cutoff of 510 eV and end at 561, the one k-point (¼, ¼, ¼) and 0.01 eV of Gaussian smearing. The meta-GGA r²SCAN and the screened hybrid HSE06 each relaxed all the atoms, at a fixed lattice. Each cell is a periodic stack of 200 to 350 atoms or so, and a charge's images are corrected for in a model of layered dielectrics. Each charge has the lowest form that a search found near that site with the charge kept at the defect. Where a level lies outside the stack's gap, one of its charges is only metastable, and may lie several eV over a form that gives its carrier to the bands. A layer's band edges are calculated apart, in the same functional on a k-mesh, and lined up by the potential at its inner atoms. They are the bulk material's, and lack a thin layer's confinement, though a monolayer's are those of the lone sheet. A crystal's have r²SCAN's shift from spin–orbit coupling, which nothing else has, and a glass's lie in the tails of its bands. Against 10 measured levels of dangling bonds at Si and SiC under SiO₂, HSE06 was 0.58 eV off on average (28% of the gap). That failed our check, as it did no better between like cases than predicting no change. On Si its +1/0 levels were on average 0.31 eV too low (28%), and its 0/−1 levels 0.13 eV too high (12%). On SiC those of a C adatom over a second-layer C, which may not be the measured centre, were 2.01 eV too high (62%). Against 46 measured levels of main-group defects in bulk crystals, placed in the middle of such stacks' channels, HSE06 gave a value for 43, and was 0.13 eV off on average (7% of the gap). That missed our marks, but beat predicting no change between like cases. Against 24 measured levels of transition metals placed likewise, HSE06 was 0.18 eV off on average (13% of the gap). That passed our check. Against 9 measured levels in insulators, which are less surely assigned, HSE06 gave a value for 7, and was 0.54 eV off on average (8% of the insulator's calculated gap), mostly too low. That missed our marks, but beat predicting no change between like cases. Against 36 measured valence offsets at insulators, HSE06 was 0.73 eV off on average (36% of their size), mostly too low. That missed our marks, but beat predicting no change between like cases. HSE06's isotropic hyperfine couplings were a median of 22% from 9 measured ones. That missed our marks, but beat predicting no change between like cases."], "members": [{"member": "0%: a vacancy of O, 1.8 Å into the orthorhombic HfO₂ from interface 1, orthorhombic HfO₂(100) under amorphous SiO₂ (at O121, which was bonded to three Hf), from the valence edge of orthorhombic HfO₂", "note": "In HSE06's charge +2 every held start rebonded, so that the defect left the site at which it was made, or spread into the glass. A level to a charge that stayed includes that rearrangement, which needn't be undone when the carrier returns.", "HSE06": 4.98, "HISS": 5.78, "TASK": 4.51, "r²SCAN": 4.13}, {"member": "50%: a vacancy of O, 1.8 Å into the orthorhombic Hf₀.₅Zr₀.₅O₂ from interface 1, orthorhombic Hf₀.₅Zr₀.₅O₂(100) under amorphous SiO₂ (at O121, which was bonded to two Hf and one Zr), from the valence edge of orthorhombic Hf₀.₅Zr₀.₅O₂", "note": "In HSE06's charge +2 every held start rebonded, so that the defect left the site at which it was made, or spread into the glass. A level to a charge that stayed includes that rearrangement, which needn't be undone when the carrier returns.", "HSE06": 5.14, "HISS": 5.91, "TASK": 4.82, "r²SCAN": 4.33}], "agreement": {"margin": 0.05, "HISS against HSE06": {"on_each_member's_sign": {"agree": 2, "disagree": 0}, "on_each_pair's_order": {"agree": 1, "disagree": 0}, "mean_difference": 0.785, "mean_absolute_difference_as_percent_of_the_mean_size": 15.5, "mean_absolute_difference_in_changes_between_members_as_percent_of_their_mean_size": 18.7}, "TASK against HSE06": {"on_each_member's_sign": {"agree": 2, "disagree": 0}, "on_each_pair's_order": {"agree": 1, "disagree": 0}, "mean_difference": -0.395, "mean_absolute_difference_as_percent_of_the_mean_size": 7.8, "mean_absolute_difference_in_changes_between_members_as_percent_of_their_mean_size": 93.8}, "r²SCAN against HSE06": {"on_each_member's_sign": {"agree": 2, "disagree": 0}, "on_each_pair's_order": {"agree": 1, "disagree": 0}, "mean_difference": -0.83, "mean_absolute_difference_as_percent_of_the_mean_size": 16.4, "mean_absolute_difference_in_changes_between_members_as_percent_of_their_mean_size": 25.0}}}, {"quantity": "the level −1/−2, in eV over the valence edge that each member names", "methods_and_checks": ["Plane-wave PAW DFT, with waves that fade out about a cutoff of 510 eV and end at 561, the one k-point (¼, ¼, ¼) and 0.01 eV of Gaussian smearing. The meta-GGA r²SCAN and the screened hybrid HSE06 each relaxed all the atoms, at a fixed lattice. Each cell is a periodic stack of 200 to 350 atoms or so, and a charge's images are corrected for in a model of layered dielectrics. Each charge has the lowest form that a search found near that site with the charge kept at the defect. Where a level lies outside the stack's gap, one of its charges is only metastable, and may lie several eV over a form that gives its carrier to the bands. A layer's band edges are calculated apart, in the same functional on a k-mesh, and lined up by the potential at its inner atoms. They are the bulk material's, and lack a thin layer's confinement, though a monolayer's are those of the lone sheet. A crystal's have r²SCAN's shift from spin–orbit coupling, which nothing else has, and a glass's lie in the tails of its bands. Against 10 measured levels of dangling bonds at Si and SiC under SiO₂, HSE06 was 0.58 eV off on average (28% of the gap). That failed our check, as it did no better between like cases than predicting no change. On Si its +1/0 levels were on average 0.31 eV too low (28%), and its 0/−1 levels 0.13 eV too high (12%). On SiC those of a C adatom over a second-layer C, which may not be the measured centre, were 2.01 eV too high (62%). Against 46 measured levels of main-group defects in bulk crystals, placed in the middle of such stacks' channels, HSE06 gave a value for 43, and was 0.13 eV off on average (7% of the gap). That missed our marks, but beat predicting no change between like cases. Against 24 measured levels of transition metals placed likewise, HSE06 was 0.18 eV off on average (13% of the gap). That passed our check. Against 9 measured levels in insulators, which are less surely assigned, HSE06 gave a value for 7, and was 0.54 eV off on average (8% of the insulator's calculated gap), mostly too low. That missed our marks, but beat predicting no change between like cases. Against 36 measured valence offsets at insulators, HSE06 was 0.73 eV off on average (36% of their size), mostly too low. That missed our marks, but beat predicting no change between like cases. HSE06's isotropic hyperfine couplings were a median of 22% from 9 measured ones. That missed our marks, but beat predicting no change between like cases."], "members": [{"member": "0%: a vacancy of O, 1.8 Å into the orthorhombic HfO₂ from interface 1, orthorhombic HfO₂(100) under amorphous SiO₂ (at O121, which was bonded to three Hf), from the valence edge of orthorhombic HfO₂", "note": "In HSE06 these two charges are never the lowest together. In HSE06's charge +2 every held start rebonded, so that the defect left the site at which it was made, or spread into the glass. A level to a charge that stayed includes that rearrangement, which needn't be undone when the carrier returns.", "HSE06": 4.77, "HISS": 5.52, "TASK": 4.34, "r²SCAN": 4.0}, {"member": "50%: a vacancy of O, 1.8 Å into the orthorhombic Hf₀.₅Zr₀.₅O₂ from interface 1, orthorhombic Hf₀.₅Zr₀.₅O₂(100) under amorphous SiO₂ (at O121, which was bonded to two Hf and one Zr), from the valence edge of orthorhombic Hf₀.₅Zr₀.₅O₂", "note": "In HSE06 these two charges are never the lowest together. In HSE06's charge +2 every held start rebonded, so that the defect left the site at which it was made, or spread into the glass. A level to a charge that stayed includes that rearrangement, which needn't be undone when the carrier returns.", "HSE06": 5.03, "HISS": 5.87, "TASK": 4.69, "r²SCAN": 4.23}], "agreement": {"margin": 0.05, "HISS against HSE06": {"on_each_member's_sign": {"agree": 2, "disagree": 0}, "on_each_pair's_order": {"agree": 1, "disagree": 0}, "mean_difference": 0.795, "mean_absolute_difference_as_percent_of_the_mean_size": 16.2, "mean_absolute_difference_in_changes_between_members_as_percent_of_their_mean_size": 34.6}, "TASK against HSE06": {"on_each_member's_sign": {"agree": 2, "disagree": 0}, "on_each_pair's_order": {"agree": 1, "disagree": 0}, "mean_difference": -0.385, "mean_absolute_difference_as_percent_of_the_mean_size": 7.9, "mean_absolute_difference_in_changes_between_members_as_percent_of_their_mean_size": 34.6}, "r²SCAN against HSE06": {"on_each_member's_sign": {"agree": 2, "disagree": 0}, "on_each_pair's_order": {"agree": 1, "disagree": 0}, "mean_difference": -0.785, "mean_absolute_difference_as_percent_of_the_mean_size": 16.0, "mean_absolute_difference_in_changes_between_members_as_percent_of_their_mean_size": 11.5}}}, {"quantity": "the formation energy of charge +2, in eV, with atoms exchanged with their elements and the Fermi level at the valence edge that each member names", "methods_and_checks": ["Plane-wave PAW DFT, with waves that fade out about a cutoff of 510 eV and end at 561, the one k-point (¼, ¼, ¼) and 0.01 eV of Gaussian smearing. The meta-GGA r²SCAN and the screened hybrid HSE06 each relaxed all the atoms, at a fixed lattice. Each cell is a periodic stack of 200 to 350 atoms or so, and a charge's images are corrected for in a model of layered dielectrics. Each charge has the lowest form that a search found near that site with the charge kept at the defect. Where a level lies outside the stack's gap, one of its charges is only metastable, and may lie several eV over a form that gives its carrier to the bands. A layer's band edges are calculated apart, in the same functional on a k-mesh, and lined up by the potential at its inner atoms. They are the bulk material's, and lack a thin layer's confinement, though a monolayer's are those of the lone sheet. A crystal's have r²SCAN's shift from spin–orbit coupling, which nothing else has, and a glass's lie in the tails of its bands. Against 10 measured levels of dangling bonds at Si and SiC under SiO₂, HSE06 was 0.58 eV off on average (28% of the gap). That failed our check, as it did no better between like cases than predicting no change. On Si its +1/0 levels were on average 0.31 eV too low (28%), and its 0/−1 levels 0.13 eV too high (12%). On SiC those of a C adatom over a second-layer C, which may not be the measured centre, were 2.01 eV too high (62%). Against 46 measured levels of main-group defects in bulk crystals, placed in the middle of such stacks' channels, HSE06 gave a value for 43, and was 0.13 eV off on average (7% of the gap). That missed our marks, but beat predicting no change between like cases. Against 24 measured levels of transition metals placed likewise, HSE06 was 0.18 eV off on average (13% of the gap). That passed our check. Against 9 measured levels in insulators, which are less surely assigned, HSE06 gave a value for 7, and was 0.54 eV off on average (8% of the insulator's calculated gap), mostly too low. That missed our marks, but beat predicting no change between like cases. Against 36 measured valence offsets at insulators, HSE06 was 0.73 eV off on average (36% of their size), mostly too low. That missed our marks, but beat predicting no change between like cases. HSE06's isotropic hyperfine couplings were a median of 22% from 9 measured ones. That missed our marks, but beat predicting no change between like cases."], "members": [{"member": "0%: a vacancy of O, 1.8 Å into the orthorhombic HfO₂ from interface 1, orthorhombic HfO₂(100) under amorphous SiO₂ (at O121, which was bonded to three Hf), from the valence edge of orthorhombic HfO₂", "note": "In HSE06's charge +2 every held start rebonded, so that the defect left the site at which it was made, or spread into the glass. A level to a charge that stayed includes that rearrangement, which needn't be undone when the carrier returns.", "HSE06": -3.45, "HISS": -4.53, "r²SCAN": -1.61}, {"member": "50%: a vacancy of O, 1.8 Å into the orthorhombic Hf₀.₅Zr₀.₅O₂ from interface 1, orthorhombic Hf₀.₅Zr₀.₅O₂(100) under amorphous SiO₂ (at O121, which was bonded to two Hf and one Zr), from the valence edge of orthorhombic Hf₀.₅Zr₀.₅O₂", "note": "In HSE06's charge +2 every held start rebonded, so that the defect left the site at which it was made, or spread into the glass. A level to a charge that stayed includes that rearrangement, which needn't be undone when the carrier returns.", "HSE06": -3.5, "HISS": -4.58, "r²SCAN": -1.73}], "agreement": {"margin": 0.05, "all methods": {"on_each_member's_sign": {"agree": 2, "disagree": 0}, "on_each_pair's_order": {"agree": 0, "disagree": 0, "too_close_to_tell": 1}}, "HISS against HSE06": {"on_each_member's_sign": {"agree": 2, "disagree": 0}, "on_each_pair's_order": {"agree": 0, "disagree": 0, "too_close_to_tell": 1}, "mean_difference": -1.08, "mean_absolute_difference_as_percent_of_the_mean_size": 31.1, "mean_absolute_difference_in_changes_between_members_as_percent_of_their_mean_size": null}, "r²SCAN against HSE06": {"on_each_member's_sign": {"agree": 2, "disagree": 0}, "on_each_pair's_order": {"agree": 0, "disagree": 0, "too_close_to_tell": 1}, "mean_difference": 1.81, "mean_absolute_difference_as_percent_of_the_mean_size": 51.9, "mean_absolute_difference_in_changes_between_members_as_percent_of_their_mean_size": null}}}, {"quantity": "the formation energy of charge +1, in eV, with atoms exchanged with their elements and the Fermi level at the valence edge that each member names", "methods_and_checks": ["Plane-wave PAW DFT, with waves that fade out about a cutoff of 510 eV and end at 561, the one k-point (¼, ¼, ¼) and 0.01 eV of Gaussian smearing. The meta-GGA r²SCAN and the screened hybrid HSE06 each relaxed all the atoms, at a fixed lattice. Each cell is a periodic stack of 200 to 350 atoms or so, and a charge's images are corrected for in a model of layered dielectrics. Each charge has the lowest form that a search found near that site with the charge kept at the defect. Where a level lies outside the stack's gap, one of its charges is only metastable, and may lie several eV over a form that gives its carrier to the bands. A layer's band edges are calculated apart, in the same functional on a k-mesh, and lined up by the potential at its inner atoms. They are the bulk material's, and lack a thin layer's confinement, though a monolayer's are those of the lone sheet. A crystal's have r²SCAN's shift from spin–orbit coupling, which nothing else has, and a glass's lie in the tails of its bands. Against 10 measured levels of dangling bonds at Si and SiC under SiO₂, HSE06 was 0.58 eV off on average (28% of the gap). That failed our check, as it did no better between like cases than predicting no change. On Si its +1/0 levels were on average 0.31 eV too low (28%), and its 0/−1 levels 0.13 eV too high (12%). On SiC those of a C adatom over a second-layer C, which may not be the measured centre, were 2.01 eV too high (62%). Against 46 measured levels of main-group defects in bulk crystals, placed in the middle of such stacks' channels, HSE06 gave a value for 43, and was 0.13 eV off on average (7% of the gap). That missed our marks, but beat predicting no change between like cases. Against 24 measured levels of transition metals placed likewise, HSE06 was 0.18 eV off on average (13% of the gap). That passed our check. Against 9 measured levels in insulators, which are less surely assigned, HSE06 gave a value for 7, and was 0.54 eV off on average (8% of the insulator's calculated gap), mostly too low. That missed our marks, but beat predicting no change between like cases. Against 36 measured valence offsets at insulators, HSE06 was 0.73 eV off on average (36% of their size), mostly too low. That missed our marks, but beat predicting no change between like cases. HSE06's isotropic hyperfine couplings were a median of 22% from 9 measured ones. That missed our marks, but beat predicting no change between like cases."], "members": [{"member": "0%: a vacancy of O, 1.8 Å into the orthorhombic HfO₂ from interface 1, orthorhombic HfO₂(100) under amorphous SiO₂ (at O121, which was bonded to three Hf), from the valence edge of orthorhombic HfO₂", "note": "In HSE06's charge +2 every held start rebonded, so that the defect left the site at which it was made, or spread into the glass. A level to a charge that stayed includes that rearrangement, which needn't be undone when the carrier returns.", "HSE06": 2.53, "HISS": 2.27, "r²SCAN": 3.57}, {"member": "50%: a vacancy of O, 1.8 Å into the orthorhombic Hf₀.₅Zr₀.₅O₂ from interface 1, orthorhombic Hf₀.₅Zr₀.₅O₂(100) under amorphous SiO₂ (at O121, which was bonded to two Hf and one Zr), from the valence edge of orthorhombic Hf₀.₅Zr₀.₅O₂", "note": "In HSE06's charge +2 every held start rebonded, so that the defect left the site at which it was made, or spread into the glass. A level to a charge that stayed includes that rearrangement, which needn't be undone when the carrier returns.", "HSE06": 2.41, "HISS": 2.13, "r²SCAN": 3.34}], "agreement": {"margin": 0.05, "all methods": {"on_each_member's_sign": {"agree": 2, "disagree": 0}, "on_each_pair's_order": {"agree": 1, "disagree": 0}}, "HISS against HSE06": {"on_each_member's_sign": {"agree": 2, "disagree": 0}, "on_each_pair's_order": {"agree": 1, "disagree": 0}, "mean_difference": -0.27, "mean_absolute_difference_as_percent_of_the_mean_size": 10.9, "mean_absolute_difference_in_changes_between_members_as_percent_of_their_mean_size": 16.7}, "r²SCAN against HSE06": {"on_each_member's_sign": {"agree": 2, "disagree": 0}, "on_each_pair's_order": {"agree": 1, "disagree": 0}, "mean_difference": 0.985, "mean_absolute_difference_as_percent_of_the_mean_size": 39.9, "mean_absolute_difference_in_changes_between_members_as_percent_of_their_mean_size": 91.7}}}, {"quantity": "the formation energy of charge 0, in eV, with atoms exchanged with their elements", "methods_and_checks": ["Plane-wave PAW DFT, with waves that fade out about a cutoff of 510 eV and end at 561, the one k-point (¼, ¼, ¼) and 0.01 eV of Gaussian smearing. The meta-GGA r²SCAN and the screened hybrid HSE06 each relaxed all the atoms, at a fixed lattice. Each cell is a periodic stack of 200 to 350 atoms or so, and a charge's images are corrected for in a model of layered dielectrics. Each charge has the lowest form that a search found near that site with the charge kept at the defect. Where a level lies outside the stack's gap, one of its charges is only metastable, and may lie several eV over a form that gives its carrier to the bands. A layer's band edges are calculated apart, in the same functional on a k-mesh, and lined up by the potential at its inner atoms. They are the bulk material's, and lack a thin layer's confinement, though a monolayer's are those of the lone sheet. A crystal's have r²SCAN's shift from spin–orbit coupling, which nothing else has, and a glass's lie in the tails of its bands. Against 10 measured levels of dangling bonds at Si and SiC under SiO₂, HSE06 was 0.58 eV off on average (28% of the gap). That failed our check, as it did no better between like cases than predicting no change. On Si its +1/0 levels were on average 0.31 eV too low (28%), and its 0/−1 levels 0.13 eV too high (12%). On SiC those of a C adatom over a second-layer C, which may not be the measured centre, were 2.01 eV too high (62%). Against 46 measured levels of main-group defects in bulk crystals, placed in the middle of such stacks' channels, HSE06 gave a value for 43, and was 0.13 eV off on average (7% of the gap). That missed our marks, but beat predicting no change between like cases. Against 24 measured levels of transition metals placed likewise, HSE06 was 0.18 eV off on average (13% of the gap). That passed our check. Against 9 measured levels in insulators, which are less surely assigned, HSE06 gave a value for 7, and was 0.54 eV off on average (8% of the insulator's calculated gap), mostly too low. That missed our marks, but beat predicting no change between like cases. Against 36 measured valence offsets at insulators, HSE06 was 0.73 eV off on average (36% of their size), mostly too low. That missed our marks, but beat predicting no change between like cases. HSE06's isotropic hyperfine couplings were a median of 22% from 9 measured ones. That missed our marks, but beat predicting no change between like cases."], "members": [{"member": "0%: a vacancy of O, 1.8 Å into the orthorhombic HfO₂ from interface 1, orthorhombic HfO₂(100) under amorphous SiO₂ (at O121, which was bonded to three Hf), from the valence edge of orthorhombic HfO₂", "note": "In HSE06's charge +2 every held start rebonded, so that the defect left the site at which it was made, or spread into the glass. A level to a charge that stayed includes that rearrangement, which needn't be undone when the carrier returns.", "HSE06": 6.5, "HISS": 6.9, "r²SCAN": 6.8}, {"member": "50%: a vacancy of O, 1.8 Å into the orthorhombic Hf₀.₅Zr₀.₅O₂ from interface 1, orthorhombic Hf₀.₅Zr₀.₅O₂(100) under amorphous SiO₂ (at O121, which was bonded to two Hf and one Zr), from the valence edge of orthorhombic Hf₀.₅Zr₀.₅O₂", "note": "In HSE06's charge +2 every held start rebonded, so that the defect left the site at which it was made, or spread into the glass. A level to a charge that stayed includes that rearrangement, which needn't be undone when the carrier returns.", "HSE06": 6.39, "HISS": 6.8, "r²SCAN": 6.66}], "agreement": {"margin": 0.05, "all methods": {"on_each_member's_sign": {"agree": 2, "disagree": 0}, "on_each_pair's_order": {"agree": 1, "disagree": 0}}, "HISS against HSE06": {"on_each_member's_sign": {"agree": 2, "disagree": 0}, "on_each_pair's_order": {"agree": 1, "disagree": 0}, "mean_difference": 0.405, "mean_absolute_difference_as_percent_of_the_mean_size": 6.3, "mean_absolute_difference_in_changes_between_members_as_percent_of_their_mean_size": 9.1}, "r²SCAN against HSE06": {"on_each_member's_sign": {"agree": 2, "disagree": 0}, "on_each_pair's_order": {"agree": 1, "disagree": 0}, "mean_difference": 0.285, "mean_absolute_difference_as_percent_of_the_mean_size": 4.4, "mean_absolute_difference_in_changes_between_members_as_percent_of_their_mean_size": 27.3}}}, {"quantity": "the formation energy of charge −1, in eV, with atoms exchanged with their elements and the Fermi level at the valence edge that each member names", "methods_and_checks": ["Plane-wave PAW DFT, with waves that fade out about a cutoff of 510 eV and end at 561, the one k-point (¼, ¼, ¼) and 0.01 eV of Gaussian smearing. The meta-GGA r²SCAN and the screened hybrid HSE06 each relaxed all the atoms, at a fixed lattice. Each cell is a periodic stack of 200 to 350 atoms or so, and a charge's images are corrected for in a model of layered dielectrics. Each charge has the lowest form that a search found near that site with the charge kept at the defect. Where a level lies outside the stack's gap, one of its charges is only metastable, and may lie several eV over a form that gives its carrier to the bands. A layer's band edges are calculated apart, in the same functional on a k-mesh, and lined up by the potential at its inner atoms. They are the bulk material's, and lack a thin layer's confinement, though a monolayer's are those of the lone sheet. A crystal's have r²SCAN's shift from spin–orbit coupling, which nothing else has, and a glass's lie in the tails of its bands. Against 10 measured levels of dangling bonds at Si and SiC under SiO₂, HSE06 was 0.58 eV off on average (28% of the gap). That failed our check, as it did no better between like cases than predicting no change. On Si its +1/0 levels were on average 0.31 eV too low (28%), and its 0/−1 levels 0.13 eV too high (12%). On SiC those of a C adatom over a second-layer C, which may not be the measured centre, were 2.01 eV too high (62%). Against 46 measured levels of main-group defects in bulk crystals, placed in the middle of such stacks' channels, HSE06 gave a value for 43, and was 0.13 eV off on average (7% of the gap). That missed our marks, but beat predicting no change between like cases. Against 24 measured levels of transition metals placed likewise, HSE06 was 0.18 eV off on average (13% of the gap). That passed our check. Against 9 measured levels in insulators, which are less surely assigned, HSE06 gave a value for 7, and was 0.54 eV off on average (8% of the insulator's calculated gap), mostly too low. That missed our marks, but beat predicting no change between like cases. Against 36 measured valence offsets at insulators, HSE06 was 0.73 eV off on average (36% of their size), mostly too low. That missed our marks, but beat predicting no change between like cases. HSE06's isotropic hyperfine couplings were a median of 22% from 9 measured ones. That missed our marks, but beat predicting no change between like cases."], "members": [{"member": "0%: a vacancy of O, 1.8 Å into the orthorhombic HfO₂ from interface 1, orthorhombic HfO₂(100) under amorphous SiO₂ (at O121, which was bonded to three Hf), from the valence edge of orthorhombic HfO₂", "note": "In HSE06's charge +2 every held start rebonded, so that the defect left the site at which it was made, or spread into the glass. A level to a charge that stayed includes that rearrangement, which needn't be undone when the carrier returns.", "HSE06": 11.7, "HISS": 12.94, "r²SCAN": 11.07}, {"member": "50%: a vacancy of O, 1.8 Å into the orthorhombic Hf₀.₅Zr₀.₅O₂ from interface 1, orthorhombic Hf₀.₅Zr₀.₅O₂(100) under amorphous SiO₂ (at O121, which was bonded to two Hf and one Zr), from the valence edge of orthorhombic Hf₀.₅Zr₀.₅O₂", "note": "In HSE06's charge +2 every held start rebonded, so that the defect left the site at which it was made, or spread into the glass. A level to a charge that stayed includes that rearrangement, which needn't be undone when the carrier returns.", "HSE06": 11.65, "HISS": 12.76, "r²SCAN": 11.09}], "agreement": {"margin": 0.05, "all methods": {"on_each_member's_sign": {"agree": 2, "disagree": 0}, "on_each_pair's_order": {"agree": 0, "disagree": 0, "too_close_to_tell": 1}}, "HISS against HSE06": {"on_each_member's_sign": {"agree": 2, "disagree": 0}, "on_each_pair's_order": {"agree": 0, "disagree": 0, "too_close_to_tell": 1}, "mean_difference": 1.17, "mean_absolute_difference_as_percent_of_the_mean_size": 10.1, "mean_absolute_difference_in_changes_between_members_as_percent_of_their_mean_size": null}, "r²SCAN against HSE06": {"on_each_member's_sign": {"agree": 2, "disagree": 0}, "on_each_pair's_order": {"agree": 0, "disagree": 0, "too_close_to_tell": 1}, "mean_difference": -0.595, "mean_absolute_difference_as_percent_of_the_mean_size": 5.1, "mean_absolute_difference_in_changes_between_members_as_percent_of_their_mean_size": null}}}, {"quantity": "the formation energy of charge −2, in eV, with atoms exchanged with their elements and the Fermi level at the valence edge that each member names", "methods_and_checks": ["Plane-wave PAW DFT, with waves that fade out about a cutoff of 510 eV and end at 561, the one k-point (¼, ¼, ¼) and 0.01 eV of Gaussian smearing. The meta-GGA r²SCAN and the screened hybrid HSE06 each relaxed all the atoms, at a fixed lattice. Each cell is a periodic stack of 200 to 350 atoms or so, and a charge's images are corrected for in a model of layered dielectrics. Each charge has the lowest form that a search found near that site with the charge kept at the defect. Where a level lies outside the stack's gap, one of its charges is only metastable, and may lie several eV over a form that gives its carrier to the bands. A layer's band edges are calculated apart, in the same functional on a k-mesh, and lined up by the potential at its inner atoms. They are the bulk material's, and lack a thin layer's confinement, though a monolayer's are those of the lone sheet. A crystal's have r²SCAN's shift from spin–orbit coupling, which nothing else has, and a glass's lie in the tails of its bands. Against 10 measured levels of dangling bonds at Si and SiC under SiO₂, HSE06 was 0.58 eV off on average (28% of the gap). That failed our check, as it did no better between like cases than predicting no change. On Si its +1/0 levels were on average 0.31 eV too low (28%), and its 0/−1 levels 0.13 eV too high (12%). On SiC those of a C adatom over a second-layer C, which may not be the measured centre, were 2.01 eV too high (62%). Against 46 measured levels of main-group defects in bulk crystals, placed in the middle of such stacks' channels, HSE06 gave a value for 43, and was 0.13 eV off on average (7% of the gap). That missed our marks, but beat predicting no change between like cases. Against 24 measured levels of transition metals placed likewise, HSE06 was 0.18 eV off on average (13% of the gap). That passed our check. Against 9 measured levels in insulators, which are less surely assigned, HSE06 gave a value for 7, and was 0.54 eV off on average (8% of the insulator's calculated gap), mostly too low. That missed our marks, but beat predicting no change between like cases. Against 36 measured valence offsets at insulators, HSE06 was 0.73 eV off on average (36% of their size), mostly too low. That missed our marks, but beat predicting no change between like cases. HSE06's isotropic hyperfine couplings were a median of 22% from 9 measured ones. That missed our marks, but beat predicting no change between like cases."], "members": [{"member": "0%: a vacancy of O, 1.8 Å into the orthorhombic HfO₂ from interface 1, orthorhombic HfO₂(100) under amorphous SiO₂ (at O121, which was bonded to three Hf), from the valence edge of orthorhombic HfO₂", "note": "In HSE06's charge +2 every held start rebonded, so that the defect left the site at which it was made, or spread into the glass. A level to a charge that stayed includes that rearrangement, which needn't be undone when the carrier returns.", "HSE06": 16.47, "HISS": 18.46, "r²SCAN": 15.07}, {"member": "50%: a vacancy of O, 1.8 Å into the orthorhombic Hf₀.₅Zr₀.₅O₂ from interface 1, orthorhombic Hf₀.₅Zr₀.₅O₂(100) under amorphous SiO₂ (at O121, which was bonded to two Hf and one Zr), from the valence edge of orthorhombic Hf₀.₅Zr₀.₅O₂", "note": "In HSE06's charge +2 every held start rebonded, so that the defect left the site at which it was made, or spread into the glass. A level to a charge that stayed includes that rearrangement, which needn't be undone when the carrier returns.", "HSE06": 16.68, "HISS": 18.63, "r²SCAN": 15.32}], "agreement": {"margin": 0.05, "all methods": {"on_each_member's_sign": {"agree": 2, "disagree": 0}, "on_each_pair's_order": {"agree": 1, "disagree": 0}}, "HISS against HSE06": {"on_each_member's_sign": {"agree": 2, "disagree": 0}, "on_each_pair's_order": {"agree": 1, "disagree": 0}, "mean_difference": 1.97, "mean_absolute_difference_as_percent_of_the_mean_size": 11.9, "mean_absolute_difference_in_changes_between_members_as_percent_of_their_mean_size": 19.0}, "r²SCAN against HSE06": {"on_each_member's_sign": {"agree": 2, "disagree": 0}, "on_each_pair's_order": {"agree": 1, "disagree": 0}, "mean_difference": -1.38, "mean_absolute_difference_as_percent_of_the_mean_size": 8.3, "mean_absolute_difference_in_changes_between_members_as_percent_of_their_mean_size": 19.0}}}]}